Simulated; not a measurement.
{"formula": "HgAsP", "space_group": "R3m", "property": "surface energy and band edges", "of": {"face": "(0 0 0 1)", "terminations": ["As, with P at 1.31 Å beneath it as cut", "Hg, with P at 2.90 Å beneath it as cut"]}, "method": {"name": "r²SCAN+rVV10 on a slab", "program": "dft"}, "notes": ["The cut breaks no bond between nearest neighbours.", "The slab's two sides differ, so its energy and stress are their means, and any pair of numbers is in the order of the terminations.", "The slab is bare and stoichiometric. A learned potential (PET-OMat) chose its cut.", "The values leave out spin–orbit coupling.", "The remaining notes are on the crystal's structure and ground state.", "Without spin–orbit coupling, a narrow gap in r²SCAN+rVV10 of a compound of Sb, Te, Hg or Tl can be too wide as well as too narrow."], "caution": "Some of these results are doubtful; see the notes after them.", "structure": {"cell": {"a": 3.414, "c": 22.035}, "sites": [["Hg", "3a", 0, 0, 0], ["As", "3a", 0, 0, 0.4755], ["P", "3a", 0, 0, 0.2016]], "relaxed_in": "r²SCAN+rVV10", "starting_structure": "a calculated one from the Alexandria database", "slab": {"atoms": 9, "thickness_A": 22.0, "surface_cell": {"a": 3.41, "b": 3.41, "gamma": 120.0}}}, "values": {"mean_surface_energy_J_per_m2": null, "ionisation_energy_eV": null, "electron_affinity_eV": null}, "ground_state": {"method": "r²SCAN+rVV10", "program": "dft", "energy_above_hull_meV_per_atom": 62, "magnetic_order": "none"}, "notes_on_the_results": {"notes": ["As cut, the slab has an electric field inside, from a polar cut or from charge that passes between its sides, and it wasn't relaxed. Another termination of this face needn't have one. Such a field tilts a slab's levels, and makes its energy depend on its thickness. So its figures are unreliable, and none is given as a value."], "on_the_method": {"known_error": "None applies, since it gives no value."}}, "run_times": {"this_property": ["The learned potential PET-OMat, first guess at the structure, which DFT may not use (3 atoms): 9 s on 4 vCPUs (AMD EPYC).", "The learned potential PET-OMat, screening and relaxations of candidate slabs (at most 128 atoms, 12 faces): 2.0 min on 16 vCPUs (AMD EPYC).", "r²SCAN+rVV10 single point, 3 runs: from 9 s (3 atoms, 405 k-points) to 15 s (9 atoms, 81 k-points, cell with vacuum) on 4 vCPUs (Intel Xeon), summing to 36 s.", "r²SCAN+rVV10 single point with band energies, 2 runs (3 atoms, bands at 1 k-point): 6 s (432 k-points) and 8 s (256 k-points) on 4 vCPUs (Intel Xeon).", "HSE06 single point with band energies (3 atoms, 256 k-points, bands at 4 k-points): 14 s on 16 vCPUs (AMD EPYC).", "Together these used 40 vCPU-minutes.", "These runs were for 2 cuts of its faces together."]}}